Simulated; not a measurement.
{"series": "Substitutes for Zn, and its vacancy, at the threading screw (c-type) dislocation in ZnO", "what_changes": "the defect", "about": "These values are gathered from the members' own records, and the series may have further members that aren't given here. A pair of members is compared in the methods that have both. The methods disagree on it if two put it in opposite orders, each by more than any stated margin, and it's otherwise too close to tell if one is within that margin. Signs are counted likewise. A percentage is null where the mean size is within the margin. Agreement between methods doesn't show that they're right.", "quantities": [{"quantity": "the binding energy at the best place found, with the Fermi level at mid-gap unless a note says otherwise, in eV (positive for attraction)", "methods_and_checks": ["Plane-wave PAW DFT, on periodic arrays of dislocations 1 to 4 nm apart. r²SCAN relaxed the structures, and the other methods are single points. This kind of calculation missed its small check against measurements. In Si, r²SCAN binds neutral O 44% and neutral B 90% more strongly than measured, and neutral Au 53% more weakly, though measurements average over sites. A weaker check of sites, mostly against images of nitride alloys, passed with 9 of 10: in eight cases in GaN, AlN and diamond (four from one experiment) r²SCAN puts the solute on the observed side of the core, as its size alone would, and in GaN it picks the dislocation that gathers more Al, but not the one that gathers more Mg. Binding energies in other hosts, and the charge levels, are unchecked."], "members": [{"member": "vacancy", "note": "Its charge is 0 at the core and −2 in the perfect crystal.", "r²SCAN": 2.77, "HSE06": 3.78, "dielectric-dependent r²SCAN hybrid": 3.52}, {"member": "Li", "note": "Its charge is +1 at the core and −1 in the perfect crystal.", "r²SCAN": 0.24, "HSE06": 1.06, "dielectric-dependent r²SCAN hybrid": 0.89}, {"member": "Na", "note": "Its charge is −1 at the core and −1 in the perfect crystal.", "r²SCAN": 1.37, "HSE06": 1.42, "dielectric-dependent r²SCAN hybrid": 1.49}, {"member": "Mg", "r²SCAN": 0.24, "HSE06": 0.21, "dielectric-dependent r²SCAN hybrid": 0.21}, {"member": "Al", "note": "Its charge is +1 at the core and +1 in the perfect crystal.", "r²SCAN": 0.22, "HSE06": 0.3, "dielectric-dependent r²SCAN hybrid": 0.3}, {"member": "Fe", "note": "Its charge is +1 at the core and +1 in the perfect crystal. Its record lists doubts.", "r²SCAN": 0.29, "HSE06": 0.27, "dielectric-dependent r²SCAN hybrid": 0.26}, {"member": "Cu", "r²SCAN": 1.33, "HSE06": 1.23, "dielectric-dependent r²SCAN hybrid": 1.19}, {"member": "Ga", "note": "Its charge is +1 at the core and +1 in the perfect crystal.", "r²SCAN": 0.17, "HSE06": 0.23, "dielectric-dependent r²SCAN hybrid": 0.32}, {"member": "Ag", "note": "Its charge is 0 at the core and −1 in the perfect crystal.", "r²SCAN": 1.51, "HSE06": 1.56, "dielectric-dependent r²SCAN hybrid": 1.58}, {"member": "Cd", "r²SCAN": 1.14, "HSE06": 1.14, "dielectric-dependent r²SCAN hybrid": 1.2}, {"member": "In", "note": "Its charge is +1 at the core and +1 in the perfect crystal.", "r²SCAN": 0.9, "HSE06": 0.83, "dielectric-dependent r²SCAN hybrid": 0.84}, {"member": "Sn", "note": "Its charge is +2 at the core and +2 in the perfect crystal. Its record lists doubts.", "r²SCAN": 1.28, "HSE06": 1.2, "dielectric-dependent r²SCAN hybrid": 1.15}, {"member": "Hg", "r²SCAN": 1.27, "HSE06": 1.23, "dielectric-dependent r²SCAN hybrid": 1.3}], "agreement": {"margin": 0.03, "all methods": {"on_each_member's_sign": {"agree": 13, "disagree": 0}, "on_each_pair's_order": {"agree": 64, "disagree": 7, "too_close_to_tell": 7}}, "HSE06 against r²SCAN": {"on_each_member's_sign": {"agree": 13, "disagree": 0}, "on_each_pair's_order": {"agree": 68, "disagree": 2, "too_close_to_tell": 8}, "mean_difference": 0.133, "mean_absolute_difference_as_percent_of_the_mean_size": 18.9, "mean_absolute_difference_in_changes_between_members_as_percent_of_their_mean_size": 38.2}, "dielectric-dependent r²SCAN hybrid against r²SCAN": {"on_each_member's_sign": {"agree": 13, "disagree": 0}, "on_each_pair's_order": {"agree": 65, "disagree": 7, "too_close_to_tell": 6}, "mean_difference": 0.117, "mean_absolute_difference_as_percent_of_the_mean_size": 18.1, "mean_absolute_difference_in_changes_between_members_as_percent_of_their_mean_size": 33.5}}}]}